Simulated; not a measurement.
{"formula": "YAgAu2Al2", "space_group": "P-3m1", "property": "Bader charges", "method": {"name": "r²SCAN, with Bader's analysis of the density", "program": "our DFT code", "known_error": "In our tests on over 100 crystals, our DFT code's and VASP's mean charges of an element differed by 0.01 e in the median, and by about 0.3 e at most, in perchlorates, where our DFT code's match a calculation with all the electrons."}, "notes": ["A Bader charge is not an oxidation state: in a salt it's usually smaller, and in an alloy it also counts how the atoms share the space.", "Our own script averages the atoms' charges, and gives any maximum of the density on a bond between two like atoms of a non-metal or metalloid to those atoms.", "Electrons between the atoms, as in an electride, count as an atom's unless the density has a maximum there.", "The values leave out spin–orbit coupling."], "values": {"mean_charges_e": {"Y": 1.82, "Ag": -0.42, "Au": -2.28, "Al": 1.58}, "mean_basin_volumes_Å3": {"Y": 15.8, "Ag": 18.6, "Au": 30.8, "Al": 9.1}}, "structure": {"cell": {"a": 4.398, "c": 6.813}, "sites": [["Y", "1a", 0, 0, 0], ["Ag", "1b", 0, 0, 0.5], ["Au", "2d", "1/3", "2/3", 0.266], ["Al", "2d", "1/3", "2/3", 0.6764]], "relaxed_in": "r²SCAN", "starting_structure": "a calculated one from the Alexandria database"}, "ground_state": {"method": "r²SCAN", "program": "our DFT code", "energy_above_hull_meV_per_atom": 45, "magnetic_order": "none"}, "run_times": {"this_property": ["Our DFT code, r²SCAN single point with Bader charges (6 atoms, 972 k-points): 15 s on 4 vCPUs (AMD EPYC)."]}}